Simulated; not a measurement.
{"formula": "RbCu2Sc3Te6", "space_group": "C2/m", "property": "spin–orbit splittings at the band edges", "method": {"name": "r²SCAN with spin–orbit coupling", "program": "dft", "known_error": "In our tests on 11 semiconductors with no atom heavier than tellurium, r²SCAN's split-off energies were typically 5% under the measured ones (in Carrier and Wei, arXiv:cond-mat/0403409), while its gaps are usually too narrow, and its spin splittings have had only one test against measurement (Sakano et al., arXiv:1205.3005)."}, "notes": ["The bands, and so the gap, were made self-consistent with spin–orbit coupling, with no atom moved.", "The crystal has an inversion, which with time reversal keeps every level twofold, so no band's spins are split.", "Coordinates of k are in the reciprocal axes of the conventional cell.", "The remaining notes are on the crystal's structure and ground state.", "r²SCAN+rVV10 puts Cu's and Ag's filled d levels too high, so such a compound's gap is typically 0.6 to 1.1 eV too narrow, and can close.", "With spin–orbit coupling a gap in r²SCAN+rVV10 is usually too narrow, so it needn't be nearer the real one than the gap without."], "caution": "Some of these results are doubtful; see the notes after them.", "values": {"r²SCAN_gap_without_the_coupling_eV": 0.21, "r²SCAN_gap_with_the_coupling_eV": 0.1, "valence_top_at": "Γ", "conduction_bottom_at": "zone-boundary point k = (0.5, 0.5, 0)", "valence_spin_splitting_meV": 0, "valence_spin_splitting_coefficient_α_eV_Å": 0, "conduction_spin_splitting_meV": 0, "conduction_spin_splitting_coefficient_α_eV_Å": 0}, "structure": {"cell": {"a": 17.707, "b": 4.131, "c": 10.283, "beta": 113.95}, "sites": [["Rb", "2a", 0, 0, 0], ["Cu", "4i", 0.2726, 0, 0.0824], ["Sc", "2c", 0, 0, 0.5], ["Sc", "4i", 0.2873, 0, 0.364], ["Te", "4i", 0.1396, 0, 0.422], ["Te", "4i", 0.3019, 0, 0.8553], ["Te", "4i", 0.4259, 0, 0.2837]], "relaxed_in": "r²SCAN+rVV10", "starting_structure": "a guess, made by putting other elements into another crystal's structure, and relaxing or resizing it with learned potentials"}, "ground_state": {"method": "r²SCAN+rVV10", "program": "dft", "energy_above_hull_meV_per_atom": 0, "magnetic_order": "none"}, "notes_on_the_results": {"notes": ["In so narrow a gap the coupling may have inverted the bands, which this calculation doesn't check.", "Without the coupling, the valence edge at Γ has three levels within 623 meV. With it, the second pair of levels there lies 491 meV lower than the first, and the third 939 meV lower. The closest fit to one threefold level has a split-off energy of 549 meV. That doesn't count as a value, since levels so far apart may be unrelated, and fit by chance.", "Without the coupling, the conduction edge isn't a threefold level that lies clear of the other bands, so it gets no split-off energy."]}, "run_times": {"this_property": ["r²SCAN single point, 2 runs (12 atoms): 26 s (108 k-points) and 28 s (36 k-points) on 4 vCPUs (Intel Xeon).", "r²SCAN single point with band energies, 2 runs (12 atoms, 81 k-points): 15 s (bands at 131 k-points) and 17 s (bands at 36 k-points) on 16 vCPUs (Intel Xeon).", "r²SCAN+SOC single point with band energies (12 atoms, 60 k-points, with a search for the band edges over many further k-points): 30 s on 16 vCPUs (Intel Xeon).", "Together these used 20 vCPU-minutes."]}}